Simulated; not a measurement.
{"formula": "Nd2Te3", "space_group": "Pnma", "property": "surface energy and band edges", "of": {"face": "(1 0 0)", "termination": "Te, with Nd at 0.36 Å and Te at 1.30 Å beneath it as cut"}, "method": {"name": "r²SCAN+rVV10 on a slab, with HSE06 for the band edges that are marked so", "program": "our DFT code", "known_error": "In our tests on ten faces, ionisation energies were on average 0.4 eV off in HSE06 and 0.8 in r²SCAN, and up to 1.1 and 1.7 too low (MgO), and seven faces' affinities 0.3 and 0.4 eV off on average, and up to 0.9 and 1.2; the surface energy is untested."}, "notes": ["The cut breaks 15.1 Nd–Te (3.18 to 3.73 Å) bonds per nm², for the two new faces together.", "The band edges leave out the 4f levels of Nd, which may really lie in the gap and set the ionisation energy or the affinity.", "Spin–orbit coupling is left out, which can narrow the gap, and move a band edge by tenths of an eV if that has Te character.", "The slab is bare and stoichiometric. A learned potential (PET-OMat) chose its cut and starting positions, from which r²SCAN+rVV10 relaxed it, with its middle held. A reconstruction may have been missed.", "The remaining notes are on the crystal's structure and ground state.", "Nd is calculated as trivalent, with its 4f electrons held in the core, so their moment and levels are left out. Its PAW file is pslibrary's, regenerated with an added f projector that was set by agreement with VASP.", "Without spin–orbit coupling, a narrow gap in r²SCAN+rVV10 of a compound of Sb, Te, Hg or Tl can be too wide as well as too narrow."], "caution": "The crystal's structure or ground state is in some doubt; see the notes after the results.", "structure": {"cell": {"a": 12.294, "b": 4.411, "c": 11.982}, "sites": [["Nd", "4c", 0.0166, 0.25, 0.1874], ["Nd", "4c", 0.1961, 0.25, 0.4985], ["Te", "4c", 0.1193, 0.25, 0.9428], ["Te", "4c", 0.2748, 0.25, 0.1982], ["Te", "4c", 0.4569, 0.25, 0.8764]], "relaxed_in": "r²SCAN+rVV10", "starting_structure": "a measured one from the Crystallography Open Database", "slab": {"atoms": 40, "thickness_A": 24.6, "surface_cell": {"a": 4.41, "b": 11.98, "gamma": 90.0}}}, "values": {"surface_energy_J_per_m2": 0.67, "ionisation_energy_eV": 5.04, "electron_affinity_eV": 4.9, "ionisation_energy_hse06_eV": 5.18, "electron_affinity_hse06_eV": 4.81, "gap_at_face_eV": 0.14, "tensile_surface_stress_averaged_over_directions_N_per_m": 0.0, "outer_atoms_move_out_from_slab_middle_A": {"Te": 0.14}}, "ground_state": {"method": "r²SCAN+rVV10", "program": "our DFT code", "energy_above_hull_meV_per_atom": 0, "magnetic_order_without_4f_moments": "none"}, "notes_on_the_results": {"notes": ["The remaining notes are on the crystal's structure and ground state.", "Learned potentials relaxed some other structures of this formula and put them higher, and DFT didn't calculate them, so one may still be lower.", "A further run in VASP shows that spin–orbit coupling may open, close or invert a gap in the ground state."]}, "run_times": {"this_property": ["The learned potential PET-OMat, first guess at the structure, which DFT may not use (20 atoms): 14 s on 4 vCPUs (Intel Xeon).", "The learned potential PET-OMat, screening and relaxations of candidate slabs, 4 runs (at most 128 atoms): from 58 s (1 face) to 4.8 min (13 faces) on 16 vCPUs (AMD EPYC), summing to 7.9 min.", "Our DFT code, r²SCAN+rVV10 relaxation in a fixed cell, 8 runs (10 k-points, cell with vacuum): from 26 s (20 atoms, 5 steps) to 80 s (40 atoms, 5 steps) on 16 vCPUs, summing to 7.0 min.", "Our DFT code, r²SCAN+rVV10 single point, 13 runs: from 7 s (20 atoms, 63 k-points) to 74 s (60 atoms, 14 k-points, cell with vacuum) on 16 vCPUs, summing to 6.3 min.", "Our DFT code, r²SCAN+rVV10 single point, 2 runs (20 atoms, 8 k-points, cell with vacuum): 30 to 35 s each on 4 vCPUs (Intel Xeon).", "Our DFT code, r²SCAN+rVV10 single point with band energies, 4 runs (bands at 21 k-points, cell with vacuum): from 44 s (40 atoms, 21 k-points) to 2.4 min (60 atoms, 14 k-points) on 16 vCPUs (AMD EPYC), summing to 6.3 min.", "Our DFT code, r²SCAN+rVV10 single point with band energies (20 atoms, 32 k-points, bands at 1 k-point): 43 s on 4 vCPUs (Intel Xeon).", "Our DFT code, HSE06 single point, 3 runs: from 2.3 min (20 atoms, 20 k-points) to 63 min (40 atoms, 4 k-points, cell with vacuum) on 32 vCPUs (Intel Xeon), summing to 2.1 h.", "Our DFT code, HSE06 single point, 2 runs (20 atoms, 8 k-points, cell with vacuum): 7.4 to 8.0 min each on 16 vCPUs (AMD EPYC).", "Our DFT code, HSE06 single point with band energies, 2 runs (20 atoms, 20 k-points, bands at 5 k-points): 5.0 to 7.1 min each on 32 vCPUs (AMD EPYC).", "Together these used 84 vCPU-hours.", "These runs were for 4 cuts of its faces together."]}}